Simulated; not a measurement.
{"formula": "MgAg5", "space_group": "R32", "property": "orbital make-up of the electronic states", "method": {"name": "r²SCAN, with Löwdin's projections of the states", "program": "our DFT code", "known_error": "In our tests on 61 crystals, our DFT code and VASP agreed within 0.05 eV on a centre and 1 point on a share nine times in ten, but another choice of orbitals often changes a share by 10 to 60% of itself, and typically moves a centre by 0.1 eV, or by 0.3 for an early metal's d and 0.7 for a metal's p."}, "notes": ["Our DFT code projects the states on free atoms' orbitals, made orthogonal by Löwdin's method, and our own script averages over energy, so counts and shares are approximate.", "A shell's centre is the mean energy of the middle 80% of its filled states, over all its element's atoms, and its marks are the means around their 10% and 90% points. Its count includes its share of the bonds, so a formally empty shell has one too.", "Energies are from the Fermi level, and states are counted down to −12 eV. A shell may have gaps between its marks, so its centre is a mean and needn't be a level. Weight in a distant band can pull a mark far out, and the centre too.", "Densities of states are of both spins, and are converged to about 5%, except beside narrow peaks and in dips. Those at the Fermi level are averaged over about 0.1 eV, so beside a steep edge they take in its tail."], "caution": "Some of these results are doubtful; see the notes after them.", "values": {"filled_shells": {"Ag 4d": {"electrons_per_atom": 9.9, "centre_eV": -4.93, "lower_mark_eV": -6.2, "upper_mark_eV": -3.7}}, "states_at_the_fermi_level_per_eV_per_atom": 0.28, "mean_states_per_eV_per_atom_in_ranges_from_the_fermi_level": {"−1.5 to 0 eV": 0.27, "−0.3 to 0 eV": 0.28, "0 to 0.3 eV": 0.26, "0 to 1.5 eV": 0.27}, "shares_at_the_fermi_level_percent": {"Ag 4d": 10, "the rest": 90}, "states_at_the_fermi_level_per_eV_per_atom_of_its_element": {"Ag 4d": 0.035}}, "structure": {"cell": {"a": 5.031, "c": 14.3}, "sites": [["Mg", "3a", 0, 0, 0], ["Ag", "6c", 0, 0, 0.3324], ["Ag", "9e", 0.6682, 0, 0.5]], "relaxed_in": "r²SCAN", "starting_structure": "a calculated one from the Materials Project"}, "ground_state": {"method": "r²SCAN", "program": "our DFT code", "energy_above_hull_meV_per_atom": 10, "magnetic_order": "none"}, "notes_on_the_results": {"notes": ["Within 1.5 eV of the Fermi level the density of states, per eV and atom and averaged over about 0.1 eV, is highest (0.29) at +0.65 eV. Within 1.5 eV of the Fermi level it is lowest (0.24) at the lower end of that range.", "The rest of the states lies in shells that aren't named, such as most elements' outer s, or in no orbital, as between the atoms. At the Fermi level it is so large that the named shells are a poor description. Most metals' empty p shells aren't projected on, so their neighbours' counts and shares take in part of that weight."]}, "run_times": {"this_property": ["Our DFT code, r²SCAN single point with density of states (6 atoms, 9×9×9 k-mesh, 16×16×16 k-mesh for the density of states): 21 s on 16 vCPUs (AMD EPYC)."]}}